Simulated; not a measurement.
{"series": "Ions by the loss of I from CBrIₙ, in the gas", "what_changes": "the number of I ligands, n", "about": "These values are gathered from the members' own records, and the series may have further members that aren't given here. A pair of members is compared in the methods that have both. The methods disagree on it if two put it in opposite orders, each by more than any stated margin, and it's otherwise too close to tell if one is within that margin. Signs are counted likewise. A percentage is null where the mean size is within the margin. Agreement between methods doesn't show that they're right.", "quantities": [{"quantity": "the threshold at 0 K of dissociative attachment, with the electron on what is lost, in eV", "methods_and_checks": ["A threshold is the least energy that an electron has to bring for the parts at rest, with no barrier or resonance calculated, and a negative one means that the step gives out energy. Single points in PySCF, in a triple-zeta basis with diffuse functions (quadruple zeta for CCSD(T)), on ωB97X-D3(BJ) structures, with a shared spin–orbit shift and, unless the value is vertical, zero-point energy. A member may never have been made. Each ion has the lowest form that any start reached. Other isomers weren't searched for, and may lie lower. Thresholds of attachment aren't checked against measurements."], "members": [{"member": "e⁻ + CBrI → CBr + I⁻", "ωB97M-V": -1.01, "PBE0-D3(BJ)": -0.88, "r²SCAN-D4": -0.91, "B2GP-PLYP-D3(BJ)": -0.92, "CCSD(T)": -0.95}, {"member": "e⁻ + CBrI2 → CBrI + I⁻", "ωB97M-V": -1.16, "PBE0-D3(BJ)": -0.94, "r²SCAN-D4": -1.09, "B2GP-PLYP-D3(BJ)": -1.0, "CCSD(T)": -1.2}, {"member": "e⁻ + CBrI3 → CBrI2 + I⁻", "ωB97M-V": -1.36, "PBE0-D3(BJ)": -1.45, "r²SCAN-D4": -1.64, "B2GP-PLYP-D3(BJ)": -1.24, "CCSD(T)": -1.35}], "agreement": {"margin": 0.05, "all methods": {"on_each_member's_sign": {"agree": 3, "disagree": 0}, "on_each_pair's_order": {"agree": 3, "disagree": 0}}, "PBE0-D3(BJ) against ωB97M-V": {"on_each_member's_sign": {"agree": 3, "disagree": 0}, "on_each_pair's_order": {"agree": 3, "disagree": 0}, "mean_difference": 0.0867, "mean_absolute_difference_as_percent_of_the_mean_size": 12.5, "mean_absolute_difference_in_changes_between_members_as_percent_of_their_mean_size": 88.6}, "r²SCAN-D4 against ωB97M-V": {"on_each_member's_sign": {"agree": 3, "disagree": 0}, "on_each_pair's_order": {"agree": 3, "disagree": 0}, "mean_difference": -0.0367, "mean_absolute_difference_as_percent_of_the_mean_size": 12.7, "mean_absolute_difference_in_changes_between_members_as_percent_of_their_mean_size": 108.6}, "B2GP-PLYP-D3(BJ) against ωB97M-V": {"on_each_member's_sign": {"agree": 3, "disagree": 0}, "on_each_pair's_order": {"agree": 3, "disagree": 0}, "mean_difference": 0.123, "mean_absolute_difference_as_percent_of_the_mean_size": 10.5, "mean_absolute_difference_in_changes_between_members_as_percent_of_their_mean_size": 20.0}, "CCSD(T) against ωB97M-V": {"on_each_member's_sign": {"agree": 3, "disagree": 0}, "on_each_pair's_order": {"agree": 3, "disagree": 0}, "mean_difference": 0.01, "mean_absolute_difference_as_percent_of_the_mean_size": 3.1, "mean_absolute_difference_in_changes_between_members_as_percent_of_their_mean_size": 28.6}}}, {"quantity": "the threshold at 0 K of dissociative ionisation, in eV", "methods_and_checks": ["A threshold is the least energy that an electron has to bring for the parts at rest, with no barrier or resonance calculated, and a negative one means that the step gives out energy. Single points in PySCF, in a triple-zeta basis with diffuse functions (quadruple zeta for CCSD(T)), on ωB97X-D3(BJ) structures, with a shared spin–orbit shift and, unless the value is vertical, zero-point energy. A member may never have been made. Each ion has the lowest form that any start reached. Other isomers weren't searched for, and may lie lower. The check that follows covers only the members that are marked as within it. On 16 measured thresholds of dissociative ionisation (of halomethanes, three hydrides and three carbonyls), ωB97M-V is off by a mean of 0.25 eV (2.1%), which passes the limit of 3% that was set beforehand, as do its trends."], "members": [{"member": "e⁻ + CBrI → CBr⁺ + I + 2 e⁻", "note": "It's within the check.", "ωB97M-V": 10.6, "PBE0-D3(BJ)": 11.01, "r²SCAN-D4": 11.03, "B2GP-PLYP-D3(BJ)": 10.71, "CCSD(T)": 10.61}, {"member": "e⁻ + CBrI2 → CBrI⁺ + I + 2 e⁻", "ωB97M-V": 10.23, "PBE0-D3(BJ)": 10.32, "r²SCAN-D4": 10.16, "B2GP-PLYP-D3(BJ)": 10.21, "CCSD(T)": 10.2}, {"member": "e⁻ + CBrI3 → CBrI2⁺ + I + 2 e⁻", "note": "It's within the check.", "ωB97M-V": 9.17, "PBE0-D3(BJ)": 9.11, "r²SCAN-D4": 8.9, "B2GP-PLYP-D3(BJ)": 9.14, "CCSD(T)": 9.15}], "agreement": {"margin": 0.05, "all methods": {"on_each_member's_sign": {"agree": 3, "disagree": 0}, "on_each_pair's_order": {"agree": 3, "disagree": 0}}, "PBE0-D3(BJ) against ωB97M-V": {"on_each_member's_sign": {"agree": 3, "disagree": 0}, "on_each_pair's_order": {"agree": 3, "disagree": 0}, "mean_difference": 0.147, "mean_absolute_difference_as_percent_of_the_mean_size": 1.9, "mean_absolute_difference_in_changes_between_members_as_percent_of_their_mean_size": 32.9}, "r²SCAN-D4 against ωB97M-V": {"on_each_member's_sign": {"agree": 3, "disagree": 0}, "on_each_pair's_order": {"agree": 3, "disagree": 0}, "mean_difference": 0.03, "mean_absolute_difference_as_percent_of_the_mean_size": 2.6, "mean_absolute_difference_in_changes_between_members_as_percent_of_their_mean_size": 49.0}, "B2GP-PLYP-D3(BJ) against ωB97M-V": {"on_each_member's_sign": {"agree": 3, "disagree": 0}, "on_each_pair's_order": {"agree": 3, "disagree": 0}, "mean_difference": 0.02, "mean_absolute_difference_as_percent_of_the_mean_size": 0.5, "mean_absolute_difference_in_changes_between_members_as_percent_of_their_mean_size": 9.8}, "CCSD(T) against ωB97M-V": {"on_each_member's_sign": {"agree": 3, "disagree": 0}, "on_each_pair's_order": {"agree": 3, "disagree": 0}, "mean_difference": -0.0133, "mean_absolute_difference_as_percent_of_the_mean_size": 0.2, "mean_absolute_difference_in_changes_between_members_as_percent_of_their_mean_size": 2.8}}}, {"quantity": "the threshold at 0 K of dissociative attachment, with the electron on what remains, in eV", "methods_and_checks": ["A threshold is the least energy that an electron has to bring for the parts at rest, with no barrier or resonance calculated, and a negative one means that the step gives out energy. Single points in PySCF, in a triple-zeta basis with diffuse functions (quadruple zeta for CCSD(T)), on ωB97X-D3(BJ) structures, with a shared spin–orbit shift and, unless the value is vertical, zero-point energy. A member may never have been made. Each ion has the lowest form that any start reached. Other isomers weren't searched for, and may lie lower. Thresholds of attachment aren't checked against measurements."], "members": [{"member": "e⁻ + CBrI → CBr⁻ + I", "ωB97M-V": 0.46, "PBE0-D3(BJ)": 0.55, "r²SCAN-D4": 0.47, "B2GP-PLYP-D3(BJ)": 0.53, "CCSD(T)": 0.53}, {"member": "e⁻ + CBrI2 → CBrI⁻ + I", "ωB97M-V": -0.3, "PBE0-D3(BJ)": -0.15, "r²SCAN-D4": -0.33, "B2GP-PLYP-D3(BJ)": -0.18, "CCSD(T)": -0.33}, {"member": "e⁻ + CBrI3 → CBrI2⁻ + I", "ωB97M-V": -0.78, "PBE0-D3(BJ)": -0.75, "r²SCAN-D4": -1.0, "B2GP-PLYP-D3(BJ)": -0.66, "CCSD(T)": -0.86}], "agreement": {"margin": 0.05, "all methods": {"on_each_member's_sign": {"agree": 3, "disagree": 0}, "on_each_pair's_order": {"agree": 3, "disagree": 0}}, "PBE0-D3(BJ) against ωB97M-V": {"on_each_member's_sign": {"agree": 3, "disagree": 0}, "on_each_pair's_order": {"agree": 3, "disagree": 0}, "mean_difference": 0.09, "mean_absolute_difference_as_percent_of_the_mean_size": 17.5, "mean_absolute_difference_in_changes_between_members_as_percent_of_their_mean_size": 9.7}, "r²SCAN-D4 against ωB97M-V": {"on_each_member's_sign": {"agree": 3, "disagree": 0}, "on_each_pair's_order": {"agree": 3, "disagree": 0}, "mean_difference": -0.08, "mean_absolute_difference_as_percent_of_the_mean_size": 16.9, "mean_absolute_difference_in_changes_between_members_as_percent_of_their_mean_size": 18.5}, "B2GP-PLYP-D3(BJ) against ωB97M-V": {"on_each_member's_sign": {"agree": 3, "disagree": 0}, "on_each_pair's_order": {"agree": 3, "disagree": 0}, "mean_difference": 0.103, "mean_absolute_difference_as_percent_of_the_mean_size": 20.1, "mean_absolute_difference_in_changes_between_members_as_percent_of_their_mean_size": 4.0}, "CCSD(T) against ωB97M-V": {"on_each_member's_sign": {"agree": 3, "disagree": 0}, "on_each_pair's_order": {"agree": 3, "disagree": 0}, "mean_difference": -0.0133, "mean_absolute_difference_as_percent_of_the_mean_size": 11.7, "mean_absolute_difference_in_changes_between_members_as_percent_of_their_mean_size": 12.1}}}]}